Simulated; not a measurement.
{"formula": "SrAu2Al2", "space_group": "I4/mmm", "property": "relaxed structure and formation energy", "method": {"name": "r²SCAN", "program": "our DFT code", "known_error": "On alloys and other crystals with few anions or none in our tests, it missed measured formation enthalpies by 0.05 eV per atom and volumes by 1.5% on average. Its competing phases and elements may have used any of our builds. Put on one zero, their energies agreed within 0.13 meV per atom in nine of ten, but about one magnetic run in fifty ended in another state."}, "notes": ["A learned potential took the relaxation's first steps, and DFT finished it. No distortion of lower symmetry was looked for, except any that an order of spins or orbitals brings, so the crystal may be unstable against one.", "The values with spin–orbit coupling rest on a further run, with no atom moved. All the others leave it out. In our tests on six compounds, our DFT code and VASP differed by 0.01 eV per atom on average in the coupling's effect on the formation energy.", "The hull is built from a list of measured and predicted phases of these elements, in the same method. Most of those were relaxed by a learned potential and then loosely by DFT, which in a few left the potential's cell as it was.", "In our tests the cohesive energies of 22 transition metals missed by 0.4 eV per atom on average, and a compound carries its elements' errors in proportion.", "The states at the Fermi level are averaged over about 0.1 eV.", "The formation energy is relative to fcc Sr (ferromagnetic in r²SCAN, unlike the real metal; the moments lower that metal by about 8 meV per Sr atom), fcc Au and fcc Al."], "caution": "Some of these results are doubtful; see the notes after them.", "values": {"formation_energy_eV_per_atom": -0.613, "energy_above_hull_meV_per_atom": 88, "cohesive_energy_eV_per_atom": 3.78, "band_gap_eV": 0.0, "states_at_fermi_level_per_eV_per_atom": 0.47, "unenhanced_sommerfeld_coefficient_mJ_per_K2_per_mol_of_atoms": 1.11, "density_g_per_cm3": 8.17, "volume_Å3_per_atom": 21.77, "magnetic_order": "none", "formation_energy_with_spin_orbit_eV_per_atom": -0.632, "band_gap_with_spin_orbit_eV": 0.0, "states_at_fermi_level_with_spin_orbit_per_eV_per_atom": 0.46, "dimensions_of_bonding": 3, "is_polar": false, "nearest_neighbours_Å": {"Au–Al": 2.6, "Sr–Au": 3.45}, "neighbours": {"Sr": "8 Au at 3.45 Å and 10 Al (8 at 3.52 and 2 at 3.80 Å)", "Au": "4 Al at 2.60 Å, 4 Au at 3.25 Å and 4 Sr at 3.45 Å", "Al": "4 Au at 2.60 Å, 1 Al at 2.73 Å and 5 Sr (4 at 3.52 and 1 at 3.80 Å)"}, "lowest_mixture_of_other_formulas": [{"formula": "Sr4Au9Al13", "space_group": "P-6m2", "share_of_atoms": 0.547, "formation_energy_eV_per_atom": -0.638, "structure_is_by_analogy": true}, {"formula": "SrAu2Al", "space_group": "Pnma", "share_of_atoms": 0.337, "formation_energy_eV_per_atom": -0.754, "structure_is_by_analogy": true}, {"formula": "Sr3Au4Al4", "space_group": "I-43m", "share_of_atoms": 0.116, "formation_energy_eV_per_atom": -0.688, "structure_is_from": "Alexandria"}], "energy_above_that_mixture_meV_per_atom": 70}, "structure": {"cell": {"a": 4.591, "c": 10.326}, "sites": [["Sr", "2a", 0, 0, 0], ["Au", "4d", 0, 0.5, 0.25], ["Al", "4e", 0, 0, 0.3677]], "relaxed_in": "r²SCAN", "before_relaxation": {"source": "a calculated one from the Open Quantum Materials Database", "space_group": "I4/mmm", "cell": {"a": 4.625, "c": 10.341}, "sites": [["Sr", "2a", 0, 0, 0], ["Au", "4d", 0, 0.5, 0.25], ["Al", "4e", 0, 0, 0.3697]]}}, "notes_on_the_results": {"notes": ["The crystal lies 88 meV per atom above another structure of this formula, one from OQMD in space group I4/mmm too but with its atoms arranged differently. That structure has a formation energy of −0.701 eV per atom and 21.6 Å³ per atom, and is listed with 5 atoms in its primitive cell. On its own mesh of k-points, that structure's gap is zero in r²SCAN.", "Another structure of this formula, one from the Materials Project in space group P4/nmm, lies 80 meV per atom below the crystal.", "No lower state came from starting with parallel spins."]}, "run_times": {"relaxation_and_ground_state": ["The learned potential PET-MAD, first guess at the structure, which DFT may not use (5 atoms): 13 s on 4 vCPUs (AMD EPYC).", "Our DFT code, r²SCAN single point, 5 runs (5 atoms): from 3 s (288 k-points, light settings) to 7 s (288 k-points, spin-polarised, light settings) on 4 vCPUs, summing to 25 s.", "Our DFT code, r²SCAN relaxation (5 atoms, 400 k-points, 6 steps): 12 s on 4 vCPUs (AMD EPYC).", "Our DFT code, r²SCAN relaxation (5 atoms, 864 k-points, 5 steps): 6 s on 16 vCPUs (AMD EPYC).", "Our DFT code, r²SCAN single point with band energies (5 atoms, 400 k-points, bands at 199 k-points): 9 s on 4 vCPUs (AMD EPYC).", "Our DFT code, r²SCAN single point with density of states (5 atoms, 243 k-points, 1,944-point k-mesh for the density of states): 12 s on 4 vCPUs (AMD EPYC).", "Our DFT code, r²SCAN+SOC single point with density of states (5 atoms, 243 k-points, 1,944-point k-mesh for the density of states): 14 s on 16 vCPUs (AMD EPYC).", "Together these used 10 vCPU-minutes."]}}